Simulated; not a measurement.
{"formula": "KBe2B2O4(BO3)", "space_group": "Pmn2_1", "property": "orbital make-up of the electronic states", "method": {"name": "r²SCAN, with Löwdin's projections of the states", "program": "our DFT code", "known_error": "In our tests on 61 crystals, our DFT code and VASP agreed within 0.05 eV on a centre and 1 point on a share nine times in ten, but another choice of orbitals often changes a share by 10 to 60% of itself, and typically moves a centre by 0.1 eV, or by 0.3 for an early metal's d and 0.7 for a metal's p."}, "notes": ["Our DFT code projects the states on free atoms' orbitals, made orthogonal by Löwdin's method, and our own script averages over energy, so counts and shares are approximate.", "A shell's centre is the mean energy of the middle 80% of its filled states, over all its element's atoms, and its marks are the means around their 10% and 90% points. Its count includes its share of the bonds, so a formally empty shell has one too.", "What a shell has below the lowest energy that is counted, as in the 2s bands of N, O and F, is left out, so its count can be short.", "Energies are from the valence-band top, and states are counted down to −12 eV, or −17 for K 3p. A shell may have gaps between its marks, so its centre is a mean and needn't be a level. Weight in a distant band can pull a mark far out, and the centre too.", "The shares of the highest filled and the lowest empty state are means over any states that are degenerate with them. Those within 0.3 eV can differ, since a flatter band nearby can outweigh that state.", "The remaining notes are on the crystal's structure and ground state.", "A real form can lie above another if it is made at high pressure or temperature. DFT can also misrank two forms, as r²SCAN puts rutile above anatase, and hcp Co above bcc.", "The gap in r²SCAN is typically 20 to 30% too narrow, by our tests."], "caution": "Some of these results are doubtful; see the notes after them.", "structure": {"cell": {"a": 7.633, "b": 17.46, "c": 4.373}, "sites": [["K", "2a", 0, 0.135, 0], ["K", "2a", 0, 0.6453, 0.3925], ["Be", "4b", 0.1759, 0.4628, 0.2904], ["Be", "4b", 0.189, 0.9582, 0.9834], ["B", "2a", 0, 0.4908, 0.7978], ["B", "2a", 0, 0.9794, 0.4867], ["B", "4b", 0.1601, 0.8146, 0.0487], ["B", "4b", 0.1657, 0.3069, 0.3948], ["O", "2a", 0, 0.2751, 0.4345], ["O", "2a", 0, 0.492, 0.1102], ["O", "2a", 0, 0.8296, 0.1914], ["O", "2a", 0, 0.9726, 0.8], ["O", "4b", 0.1556, 0.4921, 0.6429], ["O", "4b", 0.1575, 0.9859, 0.3358], ["O", "4b", 0.1954, 0.7378, 0.001], ["O", "4b", 0.2054, 0.3739, 0.272], ["O", "4b", 0.236, 0.1276, 0.467]], "relaxed_in": "r²SCAN", "starting_structure": "a measured one from the Crystallography Open Database"}, "values": {"filled_shells": {"K 3p": {"electrons_per_atom": 6.0, "centre_eV": -11.18, "lower_mark_eV": -11.3, "upper_mark_eV": -11.1}, "B 2p": {"electrons_per_atom": 1.1, "centre_eV": -4.58, "lower_mark_eV": -7.1, "upper_mark_eV": -2.0}, "O 2p": {"electrons_per_atom": 5.0, "centre_eV": -2.87, "lower_mark_eV": -6.6, "upper_mark_eV": -0.4}}, "shares_within_0.3_eV_of_the_valence_band_top_percent": {"O 2p": 96, "B 2p": 1, "the rest": 3}, "shares_within_0.3_eV_of_the_conduction_band_bottom_percent": {"B 2p": 2, "O 2p": 2, "the rest": 95}, "shares_of_the_highest_filled_state_percent": {"O 2p": 96, "B 2p": 1, "the rest": 3}, "shares_of_the_lowest_empty_state_percent": {"B 2p": 1, "O 2p": 1, "the rest": 98}}, "ground_state": {"method": "r²SCAN", "program": "our DFT code", "energy_above_hull_meV_per_atom": 23, "magnetic_order": "none"}, "notes_on_the_results": {"notes": ["The highest energy at which K 3p holds most of the states is −11.06 eV, and the next band begins 2.45 eV above that.", "The rest of the states lies in shells that aren't named, such as most elements' outer s, or in no orbital, as between the atoms. At the conduction-band bottom it is so large that the named shells are a poor description. Most metals' empty p shells aren't projected on, so their neighbours' counts and shares take in part of that weight.", "The remaining notes are on the crystal's structure and ground state.", "Another structure of this formula, a measured one (COD 4102582) in space group C2/c, lies 14 meV per atom below the crystal."]}, "run_times": {"this_property": ["Our DFT code, r²SCAN single point with density of states (52 atoms, 72 k-points, 416-point k-mesh for the density of states): 3.3 min on 16 vCPUs (AMD EPYC)."]}}